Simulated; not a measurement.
{"material": "Zr5Ir3", "space_group": "P6_3/mcm (193)", "method": "Plane-wave PAW DFT in our DFT code, on a perfect, fully ordered crystal, which may really be disordered, or stable only at another pressure or temperature. The main method, r²SCAN, relaxed it at 0 K within its space group, and searched its primitive cell for a lower electronic or magnetic state. Its Fermi surface is in r²SCAN, PBEsol, LAK (the meta-GGA of Lebeda, Aschebrock and Kümmel), HSE06 and r²SCAN with spin–orbit coupling, all from that structure and any moments, with no further search. Spin–orbit coupling is left out unless it's named. The interpolated bands were cut into sheets at a row of energies, for a thermal mean at 295 K, and Chambers's formula was summed over the electrons' semiclassical orbits on them, without magnetic breakdown. Except in any section on phonons, the scattering isn't calculated. Every state is assumed to have either the same mean free path λ or the same relaxation time, whose size then cancels from the weak-field Hall coefficient. In r²SCAN, PBEsol, LAK, HSE06 and r²SCAN with spin–orbit coupling the sheets are the program's coarser ones, since the run with the usual ones failed. The Hall tensors for assumed scattering in r²SCAN, PBEsol, LAK, HSE06 and r²SCAN with spin–orbit coupling, at 295 K, and any bands' parts of them, come instead from further runs, in which our own code summed the weak-field limit of Chambers's formula over the sheets' triangles, with no orbits. Those sheets were cut at the usual accuracy, though in PBEsol, HSE06 and r²SCAN with spin–orbit coupling without the program's optional refinement.", "definitions": "The Hall tensor R is that of E = (R B) × J, and is negative for electrons. Its mean is a third of its trace. The Hall density is 1/|eR|, from that mean, and counts the carriers only for a single round pocket. ρλ is the resistivity times an equal path, and its mean is that of the mean conductivity. The Hall mobility is the size of the mean R over the mean resistivity, so in an anisotropic metal it mixes directions. It's left out where the anisotropy is extreme, or puts it above the mobility for every choice of axes. The ballistic conductance is per area of the named plane. x lies along a, y in the plane of a and b, and z at right angles to both.", "tests": "Our tests, as shares of a Hall tensor's largest component (or of 0.5e-10 m³/C, if that is more), for assumed scattering: in the main method, finer meshes and sheets moved about 4,000 metals' tensors at 0 K by a median 0.3%, about one in 100 by over 10%, and the worst by 56%. Our own sum over the triangles stands in for the orbits where the usual sheets failed, where ρλ differs over tenfold between directions, or where the tensors at 0 and 295 K lie very far apart. In PBEsol, VASP with BoltzTraP2 repeated 131 cells of up to 8 atoms within a median 2.5% for equal paths and 5% for equal times, though a tenth were over about 20% off, and the worst 73%. The finer settings moved the mean transverse magnetoresistance at 100 T nm by a median 0.3% of itself and up to 20%, where it's over 0.001%. HSE06's k-mesh is twice as coarse as the others', and neither it nor the phonons' meshes were tested.", "lab_check": "Our Hall coefficients missed their lab check, which was fixed beforehand for equal paths. In 15 nonmagnetic compounds at room temperature, two of them silicides and none an aluminide, the main method's differed from the measured ones by a median 59%, with one sign wrong, and 5 of 14 elements' signs were wrong too. For equal times the compounds' differed by 57%, with no sign wrong. With the phonons' own scattering they differed by 39%, with no sign wrong, in the 14 that gave a value. Most of the measurements are of films or were read off figures, and three doubtful ones were left out. Other studies of three of our worst misses, which we looked for only afterwards, differ from those used by up to tenfold and lie nearer to ours, so these figures may overstate our errors up to twofold.", "series": ["The Ir–Zr system: Hall coefficients", "Crystals in P6_3/mcm with 6 Ir and 4+6 X in the primitive cell: Hall coefficients", "Crystals in P6_3/mcm with 4+6 Zr and 6 X in the primitive cell: Hall coefficients"], "doubts": ["Some of these results are doubtful; see the notes after them."], "with_the_phonons'_scattering": "Its phonons weren't calculated, so its stability is unchecked too.", "Hall_coefficient_at_295_K_for_assumed_scattering_1e-10_m3_C": {"r²SCAN": {"equal_mean_free_paths": {"field along a": 1.48, "field along c": -14.2, "mean": -3.74}, "equal_relaxation_times": {"field along a": 0.39, "field along c": -28.9, "mean": -9.38}}, "PBEsol": {"equal_mean_free_paths": {"field along a": 3.28, "field along c": -15.4, "mean": -2.95}, "equal_relaxation_times": {"field along a": 2.12, "field along c": -27.2, "mean": -7.64}}, "LAK": {"equal_mean_free_paths": {"field along a": 0.318, "field along c": -11.6, "mean": -3.65}, "equal_relaxation_times": {"field along a": 0.187, "field along c": -28.3, "mean": -9.3}}, "HSE06": {"equal_mean_free_paths": {"field along a": 0.975, "field along c": -11.4, "mean": -3.14}, "equal_relaxation_times": {"field along a": 0.804, "field along c": -27.9, "mean": -8.75}}, "r²SCAN with spin–orbit coupling": {"equal_mean_free_paths": {"field along a": 0.844, "field along c": -23.0, "mean": -7.09}, "equal_relaxation_times": {"field along a": -0.752, "field along c": -48.2, "mean": -16.6}}}, "its_mean_for_equal_paths": {"sign": "All 5 methods with a value have it negative, though they share that assumption.", "range_across_methods_1e-10_m3_C": 4.14, "as_percent_of_their_mean_size": 100.0}, "from_that_mean": {"r²SCAN": {"sign": "as of electrons", "Hall_density_1e22_per_cm3": 1.67, "Hall_density_per_atom": 0.322, "Hall_mobility_for_each_nm_of_path_cm2_V_s": 1.99}, "PBEsol": {"sign": "as of electrons", "Hall_density_1e22_per_cm3": 2.12, "Hall_density_per_atom": 0.409, "Hall_mobility_for_each_nm_of_path_cm2_V_s": 1.6}, "LAK": {"sign": "as of electrons", "Hall_density_1e22_per_cm3": 1.71, "Hall_density_per_atom": 0.331, "Hall_mobility_for_each_nm_of_path_cm2_V_s": 1.92}, "HSE06": {"sign": "as of electrons", "Hall_density_1e22_per_cm3": 1.99, "Hall_density_per_atom": 0.384, "Hall_mobility_for_each_nm_of_path_cm2_V_s": 1.64}, "r²SCAN with spin–orbit coupling": {"sign": "as of electrons", "Hall_density_1e22_per_cm3": 0.88, "Hall_density_per_atom": 0.17, "Hall_mobility_for_each_nm_of_path_cm2_V_s": 3.01}}, "by_band_in_r²SCAN_for_equal_paths": {"about": "The bands near the Fermi level, upwards in energy, but for those with next to no part. Two that a screw axis sticks together on a face of the zone count as one.", "bands": [{"percent_of_the_conductivity": 0.0, "part_of_the_mean_Hall_coefficient_1e-10_m3_C": 0.005}, {"percent_of_the_conductivity": 19.5, "part_of_the_mean_Hall_coefficient_1e-10_m3_C": 5.09}, {"percent_of_the_conductivity": 59.9, "part_of_the_mean_Hall_coefficient_1e-10_m3_C": -4.13}, {"percent_of_the_conductivity": 20.6, "part_of_the_mean_Hall_coefficient_1e-10_m3_C": -4.7}]}, "magnetoresistance": {"about": "The rise of the resistivity in a field, in % and to no finer than 0.001, for equal paths. It depends only on the field times the path. A mean is over fields and currents along x, y and z. These values have no lab check.", "transverse_mean": {"r²SCAN": {"100 T nm": 5.2, "1000 T nm": 99.0}, "PBEsol": {"100 T nm": 5.4, "1000 T nm": 97.0}, "LAK": {"100 T nm": 5.3, "1000 T nm": 97.0}, "HSE06": {"100 T nm": 5.2, "1000 T nm": 97.0}, "r²SCAN with spin–orbit coupling": {"100 T nm": 3.9, "1000 T nm": 85.0}}, "longitudinal_mean": {"r²SCAN": {"100 T nm": 2.8, "1000 T nm": 36.0}, "PBEsol": {"100 T nm": 3.0, "1000 T nm": 37.0}, "LAK": {"100 T nm": 2.7, "1000 T nm": 32.0}, "HSE06": {"100 T nm": 2.6, "1000 T nm": 30.0}, "r²SCAN with spin–orbit coupling": {"100 T nm": 1.7, "1000 T nm": 26.0}}, "in_r²SCAN_at_100_T_nm": {"field along x": {"current along x": 3.7, "current along y": 7.3, "current along z": 4.7}, "field along y": {"current along x": 7.3, "current along y": 3.7, "current along z": 4.7}, "field along z": {"current along x": 3.5, "current along y": 3.5, "current along z": 1.1}}}, "Fermi_surface": {"r²SCAN": {"rho_lambda_1e-16_ohm_m2": {"along a": 29.2, "along c": 11.0, "mean": 18.8}, "mean_speed_1e5_m_s": 2.89, "ballistic_conductance_1e15_S_m2": {"(0001)": 0.538, "(10-10)": 0.281, "(11-20)": 0.28, "(10-11)": 0.483}}, "PBEsol": {"rho_lambda_1e-16_ohm_m2": {"along a": 31.5, "along c": 10.0, "mean": 18.4}, "mean_speed_1e5_m_s": 2.85, "ballistic_conductance_1e15_S_m2": {"(0001)": 0.581, "(10-10)": 0.274, "(11-20)": 0.274, "(10-11)": 0.507}}, "LAK": {"rho_lambda_1e-16_ohm_m2": {"along a": 27.4, "along c": 11.7, "mean": 19.0}, "mean_speed_1e5_m_s": 2.86, "ballistic_conductance_1e15_S_m2": {"(0001)": 0.51, "(10-10)": 0.29, "(11-20)": 0.29, "(10-11)": 0.468}}, "HSE06": {"rho_lambda_1e-16_ohm_m2": {"along a": 27.2, "along c": 12.0, "mean": 19.1}, "mean_speed_1e5_m_s": 3.18, "ballistic_conductance_1e15_S_m2": {"(0001)": 0.506, "(10-10)": 0.294, "(11-20)": 0.294, "(10-11)": 0.46}}, "r²SCAN with spin–orbit coupling": {"rho_lambda_1e-16_ohm_m2": {"along a": 40.2, "along c": 12.9, "mean": 23.5}, "mean_speed_1e5_m_s": 2.38, "ballistic_conductance_1e15_S_m2": {"(0001)": 0.455, "(10-10)": 0.217, "(11-20)": 0.217, "(10-11)": 0.395}}}, "at_0_K": {"Hall_coefficient_1e-10_m3_C": {"r²SCAN": {"equal_mean_free_paths": {"field along a": -3.17, "field along c": -13.9, "mean": -6.75}, "equal_relaxation_times": {"field along a": -3.4, "field along c": -31.4, "mean": -12.7}}}, "largest_change_of_a_component_with_finer_meshes_and_sheets_in_r²SCAN": {"equal_mean_free_paths": {"1e-10_m3_C": 0.066, "percent_of_the_largest_component": 0.5}, "equal_relaxation_times": {"1e-10_m3_C": 0.039, "percent_of_the_largest_component": 0.1}}}, "copper_calculated_likewise": {"Hall_coefficient_at_295_K_1e-10_m3_C": {"with_the_phonons'_scattering": {"r²SCAN": -0.399, "PBEsol": -0.389, "RPBE": -0.477}, "equal_mean_free_paths": {"r²SCAN": -0.357, "PBEsol": -0.358, "LAK": -0.35, "HSE06": -0.375}, "equal_relaxation_times": {"r²SCAN": -0.452, "PBEsol": -0.453, "LAK": -0.444, "HSE06": -0.472}}, "transverse_magnetoresistance_at_100_T_nm_percent": {"r²SCAN": 0.027, "PBEsol": 0.027, "LAK": 0.027, "HSE06": 0.028}}, "structure_in_r²SCAN": {"conventional_cell": {"lengths_A": [8.0369, 8.0369, 5.5262], "angles_deg": [90.0, 90.0, 120.0]}, "primitive_vectors_A": [[8.0369, 0.0, 0.0], [-4.0185, 6.9602, 0.0], [0.0, 0.0, 5.5262]], "fractional_sites": [["Zr", 0.3333, 0.6667, 0.0], ["Zr", 0.6667, 0.3333, 0.5], ["Zr", 0.6667, 0.3333, 0.0], ["Zr", 0.3333, 0.6667, 0.5], ["Zr", 0.2428, 0.0, 0.25], ["Zr", 0.0, 0.2428, 0.25], ["Zr", 0.7572, 0.7572, 0.25], ["Zr", 0.7572, 0.0, 0.75], ["Zr", 0.0, 0.7572, 0.75], ["Zr", 0.2428, 0.2428, 0.75], ["Ir", 0.6023, 0.0, 0.25], ["Ir", 0.0, 0.6023, 0.25], ["Ir", 0.3977, 0.3977, 0.25], ["Ir", 0.3977, 0.0, 0.75], ["Ir", 0.0, 0.3977, 0.75], ["Ir", 0.6023, 0.6023, 0.75]]}, "notes_on_the_results": {"doubts": ["In HSE06 the program warned of a possible lower state, with a gap or unpaired spins, though true metals can get that warning too. None was searched for.", "In r²SCAN its ρλ differs 2.7-fold between directions, so a polycrystal's Hall coefficient can lie far from this mean."]}, "run_times": ["r²SCAN relaxation of the crystal, with a search for lower electronic states, in our DFT code (16 atoms): 265 s on 32 vCPUs (Intel Xeon).", "r²SCAN Fermi sheets at 295 K, with their orbits in a magnetic field, in our DFT code, in which at least one calculation stopped for want of memory: 190 s on 16 vCPUs (Intel Xeon).", "r²SCAN Fermi sheets at 295 K, with their orbits in a magnetic field, in our DFT code (16 atoms): 98 s on 16 vCPUs (Intel Xeon).", "r²SCAN Fermi sheets at 0 K, with their orbits in a magnetic field, in our DFT code, 2 runs (16 atoms): 45 to 92 s each on 16 vCPUs (AMD EPYC).", "PBEsol Fermi sheets at 295 K, with their orbits in a magnetic field, in our DFT code, in which at least one calculation stopped for want of memory: 126 s on 16 vCPUs (Intel Xeon).", "PBEsol Fermi sheets at 295 K, with their orbits in a magnetic field, in our DFT code (16 atoms): 107 s on 16 vCPUs (AMD EPYC).", "LAK Fermi sheets at 295 K, with their orbits in a magnetic field, in our DFT code, in which at least one calculation stopped for want of memory: 135 s on 16 vCPUs (Intel Xeon).", "LAK Fermi sheets at 295 K, with their orbits in a magnetic field, in our DFT code (16 atoms): 109 s on 16 vCPUs (Intel Xeon).", "HSE06 Fermi sheets at 295 K, with their orbits in a magnetic field, in our DFT code, in which at least one calculation stopped for want of memory: 169 s on 16 vCPUs (AMD EPYC).", "HSE06 Fermi sheets at 295 K, with their orbits in a magnetic field, in our DFT code (16 atoms): 162 s on 16 vCPUs (Intel Xeon).", "r²SCAN with spin–orbit coupling Fermi sheets at 295 K, with their orbits in a magnetic field, in our DFT code, in which at least one calculation stopped for want of memory: 850 s on 16 vCPUs (AMD EPYC 9755).", "r²SCAN with spin–orbit coupling Fermi sheets at 295 K, with their orbits in a magnetic field, in our DFT code (16 atoms): 510 s on 16 vCPUs (Intel Xeon).", "r²SCAN Fermi sheets at 295 K, for the sum over their triangles, in our DFT code (16 atoms): 496 s on 16 vCPUs (Intel Xeon).", "PBEsol Fermi sheets at 295 K, for the sum over their triangles, in our DFT code (16 atoms): 68 s on 16 vCPUs (AMD EPYC).", "LAK Fermi sheets at 295 K, for the sum over their triangles, in our DFT code, 2 runs (16 atoms): 162 to 630 s each on 16 vCPUs (AMD EPYC, Intel Xeon).", "HSE06 Fermi sheets at 295 K, for the sum over their triangles, in our DFT code (16 atoms): 119 s on 16 vCPUs (AMD EPYC).", "r²SCAN with spin–orbit coupling Fermi sheets at 295 K, for the sum over their triangles, in our DFT code, in which at least one calculation stopped for want of memory: 319 s on 16 vCPUs (AMD EPYC).", "r²SCAN with spin–orbit coupling Fermi sheets at 295 K, for the sum over their triangles, in our DFT code (16 atoms): 265 s on 32 vCPUs (AMD EPYC)."]}